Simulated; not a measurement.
{"material": "amorphous SiO₂/largely crystalline HfO₂ with an oxide layer of 75% Li and 25% Dy", "family": "dipole layers between amorphous silica and largely crystalline hafnia", "design": {"dopant": "Li", "codopant": "Dy", "share": 25}, "added_cations_1e14_per_cm2": {"Dy": 1.81, "Li": 5.44}, "method": "Learned potentials made this structure. NEP89 quenched the two films, and PET-MAD relaxed them, and then, with every mass set to 25 u, melted the middle of the stack at 5000 K, held it at 3200 K for 4.5 ps, cooled it to 1400 K in 9 ps and then to 100 K, and relaxed it. r²SCAN in our DFT code at 500 eV (PAW, Γ point, dipole correction) then relaxed it for up to 12 steps, towards 0.12 eV/Å. Atoms tagged 0 stayed where the potentials put them, and those tagged 2 moved as one body. The undoped stacks' and crystalline oxides' values were calculated beforehand in our DFT code, with the same PAW files. A threshold shift is the vacuum step of a blank, which is the same stack with a layer of HfO₂, less this stack's. The learned potential is poor for open 4f shells, so it melted Y in place of Dy, and only the DFT relaxation tells the two apart. There Dy is trivalent, with its 4f electrons held in the core, so their levels are left out of the gap.", "check_against_measurements": "This method missed its check: for six elements, differences between mean shifts were 0.32 V off, where 0.25 was allowed and predicting no change gives 0.44. That supports a large change's direction, and not its size. The other quantities are unchecked. Measured with Dy alone, in other stacks: about −0.25 V from a 1 nm cap, of which an unknown share reached the interface (Van Elshocht et al., Journal of Vacuum Science and Technology B 27, 209, 2009). No measured shift was compared for Li.", "limits": "There is no silicon channel, gate metal or fixed charge, and the layer was put at the interface by hand. The potentials have no explicit long-range electrostatics. PET-MAD's energies favour large dipoles more than r²SCAN's do, so it probably exaggerates differences between layers. The slab's free faces can set its gap. The melt's height is fixed by an assumed volume for each oxide, which the added thickness mostly repeats.", "note": "This is one small glass. Its step scatters from glass to glass by 0.6 to 1.2 V, depending on the layer, so only the mean of many is a prediction. A state's shares are as our DFT code divides it among the atoms, and another division would give other shares.", "caution": "Some of these results are doubtful; see the notes after them.", "zero_of_the_shifts": "The blank only adds HfO₂ to HfO₂, which should shift nothing, yet its vacuum step lies 0.26 ± 0.05 V from that of the stack with no layer, for an unknown cause. So the zero of these shifts is unsure by about that much, and those from the blank were mostly more negative than the measured ones.", "threshold_shift_of_all_cells_V": {"mean": -0.707, "standard_error": 0.075, "cells": 128, "mean_from_the_stack_with_no_layer": -0.443}, "r2SCAN": {"vacuum_step_hafnia_less_silica_eV": -0.251, "slab_gap_eV": 4.436, "highest_filled_state_shares": {"Si": 0.01, "O": 0.94, "Hf": 0.03, "Dy": 0.0, "Li": 0.02}, "lowest_empty_state_shares": {"Si": 0.23, "O": 0.69, "Hf": 0.03, "Dy": 0.01, "Li": 0.05}, "threshold_shift_V": -0.711, "largest_force_left_eV_per_angstrom": 0.094, "dopants": {"Dy": {"effective_coordination_number": 4.68, "oxygen_bond_angstrom": 2.226, "share_of_its_oxygens_on_Si": 0.7, "share_of_its_oxygens_on_Hf": 0.5}, "Li": {"effective_coordination_number": 3.11, "oxygen_bond_angstrom": 1.963, "share_of_its_oxygens_on_Si": 0.78, "share_of_its_oxygens_on_Hf": 0.5}}, "Si_O_Si_bridges": 40, "oxygens_on_one_Si": 16, "O_O_bonds": 0}, "structure_from_the_learned_potentials": {"cell_angstrom": [10.5, 10.5, 28.0], "elements": "Si O Si O O Si Si O Si O O O O Si O Si O O O O Si O Si O O Si Si Si O O O O Si O O Si O O O Si O O O Si O Si O O O O O O O Si Si O O O O O O O Si Si Si O Si O O Si O O Hf Hf Hf Hf Hf O O O Hf Hf O Hf Hf O O O O O O Hf O O O O O O Hf Hf O Hf O O O O O O Hf O O O Hf O Hf O Hf Hf O O O O O Hf O Hf O O O O O Hf Hf O Hf Hf O O O O O O O O O Dy Li O O Li O O Li Li Dy Li Li O", "tags": "11110010100100000000010111100001010100101010001010110011000111111111001122212222211122112112121211111212111212122212112122121212122112212111212211111111111111", "positions_angstrom": [[7.552, 4.885, 9.118], [4.546, 0.796, 12.239], [9.939, 2.826, 15.254], [9.818, 2.444, 11.405], [0.617, 8.298, 5.816], [5.634, 7.336, 8.497], [5.283, 4.309, 12.413], [6.863, 6.361, 8.947], [9.261, 0.2, 14.31], [8.092, 10.269, 7.893], [0.619, 5.64, 5.952], [5.104, 7.903, 9.913], [3.835, 1.949, 5.326], [0.667, 4.243, 6.782], [4.625, 6.351, 7.671], [8.202, 0.136, 6.298], [4.425, 3.103, 7.568], [7.179, 9.641, 5.486], [0.771, 4.534, 8.381], [8.822, 2.155, 8.527], [4.677, 1.736, 8.406], [6.456, 3.192, 12.607], [8.435, 2.931, 7.16], [1.046, 1.305, 9.612], [5.313, 5.164, 13.734], [4.425, 6.971, 11.084], [3.688, 1.891, 11.497], [1.352, 7.004, 6.412], [7.817, 1.752, 6.175], [5.42, 7.312, 5.325], [9.778, 3.491, 6.46], [1.888, 8.972, 9.926], [3.579, 0.453, 5.969], [1.091, 3.997, 10.688], [2.006, 3.444, 6.35], [0.826, 2.335, 10.898], [9.753, 10.49, 5.818], [1.272, 7.04, 8.046], [4.33, 7.735, 12.476], [5.799, 8.831, 5.891], [2.064, 1.814, 11.814], [2.869, 7.014, 5.864], [3.954, 3.445, 11.974], [7.788, 0.97, 8.941], [6.238, 1.427, 8.73], [0.658, 9.84, 6.314], [9.13, 5.259, 9.45], [2.009, 0.063, 5.76], [0.509, 6.563, 10.342], [0.725, 9.852, 7.923], [7.777, 0.351, 10.424], [8.434, 8.429, 11.765], [3.978, 0.544, 7.547], [3.627, 3.347, 6.172], [1.803, 6.364, 15.228], [10.118, 9.886, 10.504], [5.976, 8.555, 7.484], [4.214, 4.76, 5.573], [7.401, 4.099, 7.683], [9.019, 3.483, 14.063], [10.381, 1.353, 14.667], [3.914, 1.933, 9.849], [0.195, 5.054, 9.771], [1.72, 7.386, 9.598], [8.751, 9.964, 11.404], [5.077, 5.477, 11.19], [0.82, 10.193, 9.495], [9.867, 9.232, 14.384], [4.566, 9.791, 5.408], [4.319, 6.324, 6.068], [8.694, 0.385, 12.744], [2.993, 6.596, 10.265], [6.709, 4.392, 21.143], [9.296, 2.639, 22.242], [4.046, 9.641, 22.235], [2.316, 4.026, 16.841], [9.298, 9.638, 22.239], [8.149, 0.892, 22.667], [5.3, 6.14, 20.659], [2.578, 6.141, 20.854], [1.462, 4.392, 21.146], [5.127, 6.108, 18.578], [1.262, 4.366, 18.787], [10.271, 2.692, 18.534], [9.295, 6.137, 22.241], [5.34, 4.394, 22.618], [8.923, 6.654, 17.352], [1.33, 6.273, 16.874], [0.09, 7.894, 22.608], [3.964, 0.967, 18.89], [6.458, 0.79, 19.015], [1.462, 7.892, 21.138], [1.145, 9.795, 17.088], [8.148, 4.392, 22.67], [0.597, 6.496, 14.208], [0.089, 4.387, 22.616], [2.795, 7.686, 15.38], [1.204, 0.859, 19.096], [2.357, 8.184, 17.341], [2.544, 0.881, 17.503], [5.737, 6.592, 16.763], [6.711, 7.887, 21.14], [7.224, 7.622, 14.906], [2.575, 2.644, 20.858], [6.314, 9.718, 16.945], [7.214, 3.995, 10.375], [6.491, 2.501, 17.093], [0.051, 2.634, 20.66], [5.105, 2.732, 18.428], [7.83, 6.138, 20.848], [6.476, 7.894, 18.951], [5.296, 2.65, 20.658], [6.712, 0.892, 21.14], [2.575, 9.642, 20.847], [10.301, 9.809, 18.581], [5.338, 0.893, 22.607], [7.665, 0.854, 17.174], [5.123, 9.679, 18.541], [8.149, 7.884, 22.667], [9.209, 4.359, 18.727], [7.825, 2.643, 20.853], [2.899, 7.895, 22.665], [8.78, 9.374, 17.43], [4.046, 2.643, 22.244], [0.885, 7.908, 18.927], [1.46, 0.891, 21.14], [3.656, 2.476, 16.817], [2.899, 0.89, 22.666], [3.81, 7.747, 18.647], [0.048, 9.643, 20.654], [5.34, 7.892, 22.611], [7.431, 7.908, 16.916], [8.383, 3.685, 12.159], [2.898, 4.395, 22.675], [4.047, 6.142, 22.244], [10.367, 5.967, 18.49], [5.298, 9.637, 20.651], [9.119, 2.618, 16.667], [3.665, 9.726, 17.041], [6.325, 4.437, 19.015], [0.055, 6.137, 20.661], [1.183, 2.345, 17.133], [0.089, 0.887, 22.614], [7.822, 9.639, 20.858], [9.142, 1.022, 18.677], [4.99, 6.926, 14.7], [8.88, 6.838, 10.837], [0.638, 3.923, 15.388], [7.955, 0.534, 15.199], [4.076, 9.562, 12.321], [8.987, 5.535, 12.283], [3.894, 4.586, 18.131], [3.191, 4.551, 10.523], [7.714, 4.033, 17.577], [9.05, 7.41, 13.706], [0.082, 4.781, 13.759], [6.269, 1.302, 12.98], [2.92, 5.179, 15.215]]}, "structure_after_r2SCAN": {"cell_angstrom": [10.5, 10.5, 28.0], "elements": "Si O Si O O Si Si O Si O O O O Si O Si O O O O Si O Si O O Si Si Si O O O O Si O O Si O O O Si O O O Si O Si O O O O O O O Si Si O O O O O O O Si Si Si O Si O O Si O O Hf Hf Hf Hf Hf O O O Hf Hf O Hf Hf O O O O O O Hf O O O O O O Hf Hf O Hf O O O O O O Hf O O O Hf O Hf O Hf Hf O O O O O Hf O Hf O O O O O Hf Hf O Hf Hf O O O O O O O O O Dy Li O O Li O O Li Li Dy Li Li O", "tags": "11110010100100000000010111100001010100101010001010110011000111111111001122212222211122112112121211111212111212122212112122121212122112212111212211111111111111", "positions_angstrom": [[7.468, 4.85, 9.122], [4.477, 0.96, 12.354], [9.377, 2.827, 15.25], [9.694, 2.464, 11.388], [0.617, 8.298, 5.816], [5.634, 7.336, 8.497], [5.009, 4.398, 12.451], [6.863, 6.361, 8.947], [8.735, 0.196, 14.366], [8.092, 10.269, 7.893], [0.619, 5.64, 5.952], [5.048, 7.914, 9.886], [3.835, 1.949, 5.326], [0.667, 4.243, 6.782], [4.625, 6.351, 7.671], [8.202, 0.136, 6.298], [4.425, 3.103, 7.568], [7.179, 9.641, 5.486], [0.771, 4.534, 8.381], [8.822, 2.155, 8.527], [4.677, 1.736, 8.406], [6.205, 3.344, 12.662], [8.435, 2.931, 7.16], [0.906, 1.257, 9.654], [4.701, 5.11, 13.818], [4.329, 7.033, 11.071], [3.598, 1.927, 11.475], [1.352, 7.004, 6.412], [7.817, 1.752, 6.175], [5.42, 7.312, 5.325], [9.778, 3.491, 6.46], [1.808, 8.941, 9.952], [3.579, 0.453, 5.969], [1.022, 3.958, 10.683], [2.006, 3.444, 6.35], [0.71, 2.308, 10.932], [9.753, 10.49, 5.818], [1.272, 7.04, 8.046], [4.112, 7.842, 12.422], [5.799, 8.831, 5.891], [1.976, 1.792, 11.807], [2.869, 7.014, 5.864], [3.775, 3.536, 11.788], [7.788, 0.97, 8.941], [6.238, 1.427, 8.73], [0.658, 9.84, 6.314], [9.052, 5.111, 9.531], [2.009, 0.063, 5.76], [0.422, 6.521, 10.312], [0.725, 9.852, 7.923], [7.744, 0.358, 10.412], [8.216, 8.42, 11.741], [3.978, 0.544, 7.547], [3.627, 3.347, 6.172], [1.144, 6.475, 15.15], [10.01, 9.755, 10.474], [5.976, 8.555, 7.484], [4.214, 4.76, 5.573], [7.401, 4.099, 7.683], [8.581, 3.322, 13.923], [9.851, 1.286, 14.897], [3.872, 1.842, 9.834], [0.131, 4.995, 9.768], [1.648, 7.366, 9.607], [8.656, 9.927, 11.395], [5.079, 5.613, 11.291], [0.734, 10.147, 9.512], [9.102, 9.175, 14.648], [4.566, 9.791, 5.408], [4.319, 6.324, 6.068], [8.685, 0.338, 12.721], [2.929, 6.572, 10.251], [5.896, 4.514, 21.027], [8.484, 2.761, 22.126], [3.233, 9.763, 22.118], [1.594, 4.145, 16.777], [8.486, 9.76, 22.123], [7.337, 1.014, 22.551], [4.487, 6.262, 20.542], [1.765, 6.263, 20.738], [0.65, 4.514, 21.03], [4.365, 6.217, 18.474], [0.48, 4.512, 18.691], [9.479, 2.835, 18.442], [8.483, 6.26, 22.125], [4.527, 4.517, 22.502], [8.212, 6.816, 17.186], [0.609, 6.395, 16.767], [-0.723, 8.016, 22.492], [3.193, 1.082, 18.789], [5.688, 0.919, 18.868], [0.65, 8.014, 21.022], [0.388, 9.914, 16.998], [7.335, 4.514, 22.554], [-0.037, 6.577, 14.107], [-0.724, 4.509, 22.499], [2.114, 7.802, 15.29], [0.417, 0.972, 18.988], [1.599, 8.309, 17.234], [1.777, 0.997, 17.41], [5.034, 6.675, 16.676], [5.899, 8.009, 21.023], [6.483, 7.686, 14.792], [1.762, 2.766, 20.742], [5.554, 9.847, 16.786], [6.969, 3.903, 10.272], [5.726, 2.595, 16.93], [-0.762, 2.756, 20.544], [4.357, 2.832, 18.3], [7.017, 6.26, 20.732], [5.704, 8.032, 18.825], [4.484, 2.772, 20.542], [5.9, 1.014, 21.024], [1.762, 9.764, 20.73], [9.532, 9.934, 18.469], [4.526, 1.015, 22.49], [6.919, 0.966, 17.042], [4.368, 9.793, 18.409], [7.336, 8.007, 22.551], [8.429, 4.51, 18.588], [7.012, 2.765, 20.737], [2.086, 8.017, 22.549], [7.99, 9.531, 17.336], [3.233, 2.765, 22.128], [0.109, 8.031, 18.813], [0.647, 1.013, 21.024], [2.903, 2.584, 16.718], [2.086, 1.012, 22.549], [3.044, 7.851, 18.522], [-0.765, 9.765, 20.538], [4.527, 8.014, 22.495], [6.681, 8.029, 16.789], [8.104, 3.642, 12.03], [2.086, 4.517, 22.559], [3.235, 6.264, 22.128], [9.61, 6.102, 18.375], [4.486, 9.759, 20.535], [8.381, 2.752, 16.559], [2.905, 9.85, 16.944], [5.562, 4.538, 18.889], [-0.758, 6.259, 20.545], [0.425, 2.487, 17.083], [-0.724, 1.009, 22.498], [7.009, 9.761, 20.741], [8.363, 1.155, 18.554], [4.295, 6.946, 14.632], [8.828, 6.824, 10.881], [-0.012, 4.026, 15.336], [7.287, 0.691, 14.966], [4.288, 9.685, 12.358], [8.609, 5.5, 12.277], [3.134, 4.698, 18.064], [2.932, 4.593, 10.493], [6.931, 4.156, 17.422], [8.4, 7.417, 13.728], [-0.517, 4.84, 13.71], [5.956, 1.591, 13.616], [2.263, 5.299, 15.155]]}, "notes_on_the_results": {"known_limit": "Where our DFT code holds a lanthanide's 4f shell in the core, it uses pslibrary's PAW files with an added f projector. That projector was set by agreement with VASP, so a repeat in VASP isn't wholly independent. "}, "run_times": ["melt and quench of 2 cells with the learned potential PET-MAD, 64 runs (158 atoms): 2,567 to 4,824 s each on 4 vCPUs (AMD EPYC, Intel Xeon).", "r²SCAN relaxation in our DFT code, 128 runs (158 atoms): 110 to 700 s each on 16 vCPUs (AMD EPYC, Intel Xeon).", "HSE06 single point in our DFT code, 4 runs (158 atoms): 462 to 659 s each on 16 vCPUs (AMD EPYC)."]}